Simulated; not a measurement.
{"step": "BCl* → B* + Cl*", "face": "Rh(100)", "about": "Part of a network of reactions for the thermal atomic layer deposition of Rh on itself. The slab was cut from the crystal at rev-vdW-DF2's lattice (a = 3.811 Å), and is 7.6 Å thick, with its lowest 60% of atoms held. In rev-vdW-DF2 its surface energy is 14% above that of the lowest face that was tried, (111). In rev-vdW-DF2's tests of this slab with Cl, CO and an adatom, a finer k-mesh than the energies' moved an energy of adsorption by up to 0.01 eV (0.6%), a wider cell (where the site was the same) by 0.007 eV (0.4%), and more held layers by 0.02 eV (1.1%), where the percentages are of those energies' mean size.", "method": "Plane-wave PAW DFT in our DFT code. rev-vdW-DF2 made the structures and vibrations, from starts that learned potentials proposed, and r²SCAN+rVV10, optB88-vdW and RPBE are single points on those structures. optB88-vdW is close kin to rev-vdW-DF2, so their agreement shows little, and RPBE has no dispersion, so it binds large fragments too weakly. A star marks what is adsorbed. Each fragment is alone in its cell on a clean face, where a film that grows is crowded and rough. Energies are electronic, with no zero-point energy unless they say so. The slab is Rh80, with its lowest 48 atoms held, in a cell of 1.16 nm² by 22.5 Å, with a dipole correction. Its k-mesh is 2×2 shifted for structures and 3×3 for energies, which are extrapolated from a Gaussian smearing of 0.2 eV. Each energy had a search for lower electronic states. rev-vdW-DF2's also tested for a magnet, and the other methods have spin only where it found one. Wavenumbers are with the slab held still, so by the reduced mass the stretch of a bond to one of its atoms is too low, by up to about half where that atom is much the lighter. Reactants and products are each at their lowest found, and apart, from runs that aren't among those timed here. Atoms count as bonded within 1.22 times the sum of their covalent radii plus 0.1 Å, and hollows of different stacking aren't told apart.", "search": "The learned potential PET-MAD began 18 scans and 40 guesses with the bonds half made, and refined the lowest, which it also tried at 24 other places. Another learned potential climbed from 32 copies of the lowest tops. DFT tried 2 of the lowest paths, and a lower one may exist. Moves between sites and conformers are taken to be faster than the step. One calculator jumped between all these structures, which is the likely cause of any warning on its trajectory's energy.", "known_errors": ["Against 15 barriers of small molecules on Ru, Rh, Ir and NiAl, derived from measurements (three are those of functionals that match molecular beams, one of them RPBE), the mean absolute error was 0.41 eV (46% of the mean size) in rev-vdW-DF2, 0.50 (55%) in r²SCAN+rVV10, 0.35 (39%) in optB88-vdW and 0.16 (18%) in RPBE. On average rev-vdW-DF2 put the 7 from the gas 0.56 eV (77%) too low, the 5 splittings on the surface 0.29 eV (31%) too low and the 3 recombinations 0.28 eV (22%) too high. In rev-vdW-DF2, 29 differences between them of over 0.2 eV (0.87 on average) were 58% off, and 86% had the right sign. So rev-vdW-DF2 missed our pass mark (0.2 eV and 25%, with differences under 50% off and 85% right in sign). RPBE met it. Trends between faces are barely tested. No measured case had a halogen, a precursor or a large ligand, or was on Mo or a silicide.", "A random 162 steps were searched again on PET-MAD alone, about three times as hard and from another seed. In rev-vdW-DF2 its top was over 0.1 eV lower (about 14% of a typical barrier) in 24, and that much higher in 11. Only 10 of the lower ones were converged saddles that lead to the products, and those were at most 0.5 eV lower.", "As a test of the program alone, VASP made r²SCAN+rVV10 single points on the same structures for 1099 steps of smaller fragments without spin. Its barriers differed from our DFT code's by a mean 0.004 eV (0.6% of their mean size), and by at most 0.03."], "outcome": "The top is a saddle that was converged on DFT's forces, with a negative curvature along its mode. DFT relaxations from its two sides gave the structures before and after it. Those could stop at 0.05 eV/Å, so either may be a shelf and no true minimum.", "top_above_the_reactants_eV": {"rev-vdW-DF2": 0.25, "r²SCAN+rVV10": 0.16, "optB88-vdW": 0.31, "RPBE": 0.43, "range": "0.27 eV, 94% of their mean size (0.15 eV without RPBE)"}, "reaction_energy_eV": {"rev-vdW-DF2": -0.71, "r²SCAN+rVV10": -0.98, "optB88-vdW": -0.63, "RPBE": -0.37, "range": "0.61 eV, 91% of their mean size (0.35 eV without RPBE)", "signs": "agree"}, "rates": {"about": "By transition-state theory, at kT/h over the highest in free energy of the top and the two sides, with no tunnelling, diffusion or count of equivalent paths. Where two fragments meet, a constant is per site, and is to be multiplied by both coverages. The adsorbate's atoms vibrate harmonically on a rigid slab, with imaginary modes and those under 50 cm⁻¹ raised to that, which understates the entropy of what is loosely bound.", "°C": [200, 300, 400], "forward": {"rev-vdW-DF2_zero_point_change_to_the_top_eV": -0.01, "rev-vdW-DF2_prefactor_over_the_top_at_300_°C_per_s": "1.6e+12", "log10_rate_constant_per_s": {"rev-vdW-DF2": [9.6, 10.1, 10.4], "r²SCAN+rVV10": [10.6, 10.9, 11.1], "optB88-vdW": [9.0, 9.6, 10.0], "RPBE": [7.7, 8.5, 9.1], "range": [2.9, 2.4, 2.0], "range_without_RPBE": [1.6, 1.3, 1.1]}}, "backward": {"rev-vdW-DF2_zero_point_change_to_the_top_eV": -0.02, "rev-vdW-DF2_prefactor_over_the_top_at_300_°C_per_s": "4.8e+12", "log10_rate_constant_per_s": {"rev-vdW-DF2": [2.6, 4.3, 5.6], "r²SCAN+rVV10": [0.7, 2.8, 4.3], "optB88-vdW": [2.8, 4.6, 5.8], "RPBE": [4.3, 5.7, 6.8], "range": [3.6, 2.9, 2.5], "range_without_RPBE": [2.1, 1.8, 1.5]}}}, "in_rev-vdW-DF2": {"apart": {"BCl*": "B to 4 Rh", "B*": "B to 5 Rh", "Cl*": "Cl to 4 Rh"}, "along_the_path": {"before": {"eV_against_the_top_on_the_structures_mesh": -0.22, "parting_B1–Cl2_Å": 1.78, "bonded": "B to 4 Rh"}, "top": {"eV_against_the_top_on_the_structures_mesh": 0.0, "parting_B1–Cl2_Å": 2.0, "bonded": "B to 5 Rh; Cl to 2 Rh"}, "after": {"eV_against_the_top_on_the_structures_mesh": -0.76, "parting_B1–Cl2_Å": 3.32, "bonded": "B to 5 Rh; Cl to 4 Rh"}}, "at_the_top": {"bonds_to_the_slab_Å": {"B1–Rh(s)": [2.06, 2.06, 2.1, 2.1, 2.44], "Cl2–Rh(s)": [2.55, 2.56]}, "own_bonds_Å": {"B1–Cl2": 2.0}, "bader_charge_e": -0.02, "bader_charges_e": {"B1": 0.41, "Cl2": -0.43}, "work_function_eV": {"clean": 5.37, "with_it": 5.35}, "d_band_centre_of_the_bonded_atoms_when_clean_eV": -1.81, "largest_move_of_a_slab_atom_Å": 0.2, "wavenumbers_cm-1": "16 85 186 262 527 554", "structure_Å": "B1 0.00 0.00 0.64; Cl2 -1.22 0.00 2.23; Rh(s) -0.01 0.00 -1.81; Rh(s) -1.43 -1.45 0.14; Rh(s) -1.43 1.45 0.14; Rh(s) 1.40 -1.39 0.07; Rh(s) 1.40 1.39 0.07"}}, "doubts": ["Some of these results are doubtful; see the notes after them."], "notes_on_the_results": {"doubts": ["On a rigid slab the saddle has no imaginary mode, so its lowest one is left out of the rates."]}, "run_times": ["a search for a fragment's poses with the learned potential PET-MAD (82 atoms): 178 s on 16 vCPUs (AMD EPYC).", "a search for a step's saddles with the learned potential PET-MAD (82 atoms): 492 s on 16 vCPUs (AMD EPYC).", "rev-vdW-DF2 search for a saddle and its ends in our DFT code, with the learned potential PET-MAD choosing the steps (82 atoms): 679 s on 16 vCPUs (AMD EPYC).", "rev-vdW-DF2 relaxation of a slab in our DFT code (80 atoms): 67 s on 16 vCPUs (Intel Xeon).", "rev-vdW-DF2 single point on a slab in our DFT code, with a search for lower electronic states, 3 runs (80 to 82 atoms): 26 to 808 s each on 16 vCPUs (AMD EPYC).", "r²SCAN+rVV10 single point on a slab in our DFT code, with a search for lower electronic states, 2 runs (80 to 82 atoms): 309 to 409 s each on 16 vCPUs (Intel Xeon).", "optB88-vdW single point on a slab in our DFT code, with a search for lower electronic states, 2 runs (80 to 82 atoms): 64 to 98 s each on 16 vCPUs (AMD EPYC, Intel Xeon).", "RPBE single point on a slab in our DFT code, with a search for lower electronic states, 2 runs (80 to 82 atoms): 41 to 50 s each on 16 vCPUs (AMD EPYC, Intel Xeon).", "searches for saddles and their ends with a learned potential, and not DFT (82 atoms): 15 s on one shared H100.", "rev-vdW-DF2 force constants of an adsorbate by finite differences in our DFT code (82 atoms): 289 s on 16 vCPUs (Intel Xeon)."]}